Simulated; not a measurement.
{"formula": "CdIn2SiAs4", "space_group": "I-42m", "property": "piezoelectric response", "method": {"name": "r²SCAN+rVV10, from the Berry phases and stresses of strained cells, the Born charges and the vibrations at Γ, at 0 K, with the response to a field in r²SCAN", "program": "dft", "known_error": "In our tests of r²SCAN on three crystals like wurtzite, d₃₃ was 2 to 20% from the measured one, and a soft crystal's coefficients, or those whose electrons' and atoms' parts largely cancel, can be much further off."}, "notes": ["The coefficients are the independent ones of one domain, in Voigt's notation, with x along a and y in the plane of a and b. e is for a held strain, and d for a free crystal."], "caution": "Some of these results are doubtful; see the notes after them.", "values": {"largest_longitudinal_e_C_per_m2": 0.03, "largest_longitudinal_d_pC_per_N": 0.4, "largest_shear_d_pC_per_N": 1.9, "size_of_hydrostatic_d_pC_per_N": 0.0, "largest_longitudinal_g_mV_m_per_N": 2.7, "largest_thickness_coupling_k2_percent": 0.0, "largest_shear_thickness_coupling_k2_percent": 0.1, "largest_clamped_film_e31f_C_per_m2": 0.09, "largest_harvesting_figure_GPa": 0.1, "e_C_per_m2": {"e14": -0.08, "e36": 0.08}, "d_pC_per_N": {"d14": -1.9, "d36": 1.9}, "elastic_constants_GPa": {"C11": 94.9, "C12": 49.6, "C13": 52.6, "C33": 86.5, "C44": 42.5, "C66": 39.9}}, "structure": {"cell": {"a": 5.989, "c": 11.532}, "sites": [["Cd", "2a", 0, 0, 0], ["In", "4d", 0, 0.5, 0.25], ["Si", "2b", 0, 0, 0.5], ["As", "8i", 0.2292, 0.2292, 0.3838]], "relaxed_in": "r²SCAN+rVV10", "starting_structure": "a calculated one from the Alexandria database"}, "ground_state": {"method": "r²SCAN+rVV10", "program": "dft", "energy_above_hull_meV_per_atom": 4, "magnetic_order": "none"}, "notes_on_the_results": {"notes": ["The longitudinal e is largest in size along (x, y, z) = (0.58, 0.58, 0.58), at −0.03 C/m². Of that, +0.86 comes from the electrons with the atoms held, and −0.89 from the atoms' shifts.", "A plate's most nearly longitudinal thickness vibration has a coupling k² of under 0.1%, however the plate is cut. A shear thickness vibration's k² is up to 0.1%, with the normal along the lattice's [110].", "In a film that its substrate holds in the plane, the transverse coefficient e₃₁,f, which is the charge on its faces for a stretch in the plane, is up to 0.09 C/m² in size, with the film's normal along (x, y, z) = (0.40, 0.40, 0.83). The harvesting figure e₃₁,f²/ε is up to 0.1 GPa, with the normal along (x, y, z) = (0.40, 0.40, 0.83), where the film's relative permittivity is 14.6.", "In size, the largest longitudinal d is 0.4 pC/N, along (x, y, z) = (0.58, 0.58, 0.58). The largest voltage coefficient g of a plate with electrodes on its faces, which is d over the free crystal's permittivity, both along its normal, is 2.7 mV m/N, along (x, y, z) = (0.58, 0.58, 0.58). The largest shear coefficient of any cut is 1.9 pC/N in size, with the field along c, and the shear in the plane normal to the field. The crystal isn't polar, so an equal pressure on all sides gives no polarisation.", "No total e here reaches 0.1 C/m², and two programs' values can differ by 0.02 C/m², so e and the figures that follow from it are rough.", "The remaining notes are on the crystal's structure and ground state.", "At its size, the gap in r²SCAN+rVV10 is typically 20 to 40% too narrow, by our tests, and can be under half the real one."]}, "run_times": {"this_property": ["r²SCAN+rVV10 finite-difference Γ-point phonons with their ground state (8 atoms, 200 k-points): 2.2 min on 16 vCPUs (AMD EPYC).", "r²SCAN DFPT permittivity and Born charges with their ground state (8 atoms, 200 k-points, 5,280-point k-mesh for the field's response in a reduced basis): 63 min on 32 vCPUs (Intel Xeon).", "r²SCAN+rVV10 single point with Berry-phase polarisation (8 atoms, 8×8×8 k-mesh): 68 s on 4 vCPUs (AMD EPYC).", "r²SCAN+rVV10 single point with Berry-phase polarisation, 4 runs (8 atoms, 8×8×8 k-mesh): 36 to 71 s each on 16 vCPUs (AMD EPYC), summing to 3.4 min.", "Together these used 35 vCPU-hours."]}}